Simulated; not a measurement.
{"formula": "CsKRe2O8", "space_group": "R-3m", "property": "effective masses", "method": {"name": "r²SCAN without spin–orbit coupling or phonons, as the bare bands' conductivity masses, averaged over each edge's carriers at 300 K", "program": "The DFT code and BoltzTraP2 26.3.1"}, "notes": ["A carrier's mass is the harmonic mean over directions.", "The distance to the next band is the least at one k-point, among the states within 0.1 eV of the edge.", "Spin–orbit coupling on its heavy atoms can change the masses markedly.", "Coordinates of k are in the reciprocal axes of the conventional cell.", "The remaining notes are on the crystal's structure and ground state.", "The gap in r²SCAN is typically 20 to 30% too narrow, by our tests."], "caution": "Some of these results are doubtful; see the notes after them.", "values": {"electron_mass_mₑ": 5.5, "electron_masses_by_direction_mₑ": {"in the ab plane": 6.6, "along c": 4.0}, "electron_density_of_states_mass_mₑ": 13, "effective_density_of_conduction_states_at_300_K_per_cm3": 1.1e+21, "conduction_bottom_at": "zone-boundary point k = (0, 0.5, 1)", "distance_to_the_next_conduction_band_eV": 0.0, "hole_mass_mₑ": 5.5, "hole_masses_by_direction_mₑ": {"in the ab plane": 7.9, "along c": 3.5}, "hole_density_of_states_mass_mₑ": 11, "effective_density_of_valence_states_at_300_K_per_cm3": 9.2e+20, "valence_top_at": "zone-boundary point k = (0.5, 0, 0.5)", "distance_to_the_next_valence_band_eV": 0.0}, "structure": {"cell": {"a": 6.143, "c": 21.232}, "sites": [["Cs", "3a", 0, 0, 0], ["K", "3b", 0, 0, 0.5], ["Re", "6c", 0, 0, 0.2318], ["O", "6c", 0, 0, 0.1501], ["O", "18h", 0.1532, 0.8468, 0.2588]], "relaxed_in": "r²SCAN", "starting_structure": "a calculated one from the Alexandria database"}, "ground_state": {"method": "r²SCAN", "program": "dft", "energy_above_hull_meV_per_atom": 25, "magnetic_order": "none"}, "notes_on_the_results": {"notes": ["The remaining notes are on the crystal's structure and ground state.", "The crystal's relaxation began in space group C2/m with 12 atoms in the primitive cell, and ended within 0.03 Å of the higher symmetry of space group R-3m."], "on_the_method": {"known_error": "We have no test on bands as narrow as its electrons' and holes', whose masses depend strongly on the functional, and whose real carriers often hop as small polarons."}}, "run_times": {"this_property": ["r²SCAN single point with band energies, 4 runs (12 atoms, 45 k-points): from 3 s (bands at 72 k-points) to 18 s (bands at 299 k-points) on 16 vCPUs, summing to 38 s.", "r²SCAN single point with band energies (12 atoms, 45 k-points, bands at 35 k-points): 14 s on 4 vCPUs (Intel Xeon).", "BoltzTraP2, band interpolation and Boltzmann transport (12 atoms, 10 bands, 366 irreducible k-points): 7 s on 4 vCPUs (AMD EPYC).", "Together these used 12 vCPU-minutes."]}}